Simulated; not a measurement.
{"formula": "K4TlBr5", "space_group": "I4/m", "property": "Bader charges", "method": {"name": "r²SCAN+rVV10, with Bader's analysis of the density", "program": "our DFT code", "known_error": "In our tests on over 100 crystals, our DFT code's and VASP's mean charges of an element differed by 0.01 e in the median, and by about 0.3 e at most, in perchlorates, where our DFT code's match a calculation with all the electrons."}, "notes": ["A Bader charge is not an oxidation state: in a salt it's usually smaller, and in an alloy it also counts how the atoms share the space.", "Our own script averages the atoms' charges, and gives any maximum of the density on a bond between two like atoms of a non-metal or metalloid to those atoms.", "The values leave out spin–orbit coupling.", "The remaining notes are on the crystal's structure and ground state.", "Without spin–orbit coupling, the gap in r²SCAN+rVV10 of a halide of Tl or Pb is typically about 10% too narrow.", "With spin–orbit coupling a gap in r²SCAN+rVV10 is usually too narrow, so it needn't be nearer the real one than the gap without."], "values": {"mean_charges_e": {"K": 0.84, "Tl": 0.66, "Br": -0.8}, "mean_basin_volumes_Å3": {"K": 21.9, "Tl": 33.3, "Br": 46.2}}, "structure": {"cell": {"a": 10.364, "c": 6.553}, "sites": [["K", "8h", 0.2006, 0.398, 0], ["Tl", "2a", 0, 0, 0], ["Br", "2b", 0, 0, 0.5], ["Br", "8h", 0.101, 0.6964, 0]], "relaxed_in": "r²SCAN+rVV10", "starting_structure": "a calculated one from the Alexandria database"}, "ground_state": {"method": "r²SCAN+rVV10", "program": "our DFT code", "energy_above_hull_meV_per_atom": 6, "magnetic_order": "none"}, "run_times": {"this_property": ["Our DFT code, r²SCAN+rVV10 single point with Bader charges (10 atoms, 108 k-points): 32 s on 4 vCPUs (Intel Xeon)."]}}